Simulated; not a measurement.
{"formula": "LaCuOSe", "space_group": "P4/nmm", "property": "point defect", "of": {"defect": "O on Se's site"}, "method": {"name": "r²SCAN supercell at one k-point, searched from several starting structures in PBEsol, corrected for its size, and set against HSE06's band edges", "program": "VASP 6.6.1, with our DFT code for the band edges and the permittivity, and pydefect 0.10.1 for the correction", "known_error": "This sort of defect wasn't checked systematically, but donors' levels deeper than 0.1 eV were 0.4 eV from measured ones on average, and anion vacancies' 0.6 eV; formation energies were 0.5 eV off for Schottky and Frenkel pairs, nearly all in halides, and a like calculation of neutral oxygen vacancies was 0.8 eV off."}, "notes": ["Charges from +2 to −4 were calculated, in a supercell of 64 atoms whose images lie 11.5 Å apart. There, at one mean-value k-point, away from Γ, VASP relaxed 25 defect structures with PBEsol, and then, with r²SCAN, the best at each charge that the defect held. A relaxation stops, often at its first step in the second functional, once it is predicted to gain under 4 meV more in the first or 8 meV in the second, and that gain is counted. One that runs out of steps may have up to 50 meV left. The size correction (after Kumagai and Oba) uses a static permittivity of 17 to 21 by axis.", "An electron that might trap itself beside it wasn't sought. Only the nearest neighbours are listed, so longer bonds may be left out.", "The remaining notes are on the crystal's structure and ground state.", "r²SCAN puts Cu's and Ag's filled d levels too high, so such a compound's gap is typically 0.6 to 1.1 eV too narrow, and can close."], "caution": "Some of these results are doubtful; see the notes after them.", "values": {"stable_charges": null, "transition_levels": null, "formation_energy_with_fermi_level_at_valence_band_top_eV": null, "formation_energy_with_fermi_level_in_mid_gap_eV": null}, "structure": {"origin_choice": 2, "cell": {"a": 4.057, "c": 8.815}, "sites": [["La", "2c", 0.25, 0.25, 0.3596], ["Cu", "2a", 0.75, 0.25, 0], ["O", "2b", 0.75, 0.25, 0.5], ["Se", "2c", 0.25, 0.25, 0.8331]], "relaxed_in": "r²SCAN", "starting_structure": "a measured one from the Crystallography Open Database"}, "ground_state": {"method": "r²SCAN", "program": "our DFT code", "energy_above_hull_meV_per_atom": 0, "magnetic_order": "none"}, "notes_on_the_results": {"notes": ["The band edges are HSE06's, by our DFT code, 2.7 eV apart. Aligned by the mean electrostatic potential, HSE06's valence-band top lies 0.59 eV below r²SCAN's, and its conduction-band bottom 0.26 eV above r²SCAN's, whose gap is 1.86 eV with the supercell's settings. Unless it is said below, a deep level stays put while those edges move, so its depth changes by that edge's shift.", "The defect's levels aren't settled, since at a charge of −1 and −4 a run didn't finish or didn't settle.", "The study goes on without counting those runs of the defect, so none of the numbers below is settled. As the Fermi level rises through the gap, the defect's charge goes from 0 to −2, then −4. (0/−2) lies 1.39 eV above the valence-band top and 1.33 eV below the conduction-band bottom. It takes more than one electron at once, but there the charge −1 lies 0.07 eV higher, so near that a negative U isn't shown. (−2/−4) lies 2.48 eV above the valence-band top and 0.24 eV below the conduction-band bottom. It takes more than one electron at once (negative U), and there the charge −3 lies 0.12 eV higher.", "At a charge of 0, it has 2 Cu at 1.90 Å and 3 La at 2.42 to 3.37 Å, where Se had 4 Cu at 2.51 Å and 4 La at 3.33 Å (of which 1 La is now 4.02 Å away and 2 Cu are now 3.48 to 3.55 Å away), and lies 0.8 Å off the site, and 2 Cu atoms have moved 0.6 to 0.8 Å towards the defect's site. At a charge of −2, it has 1 Cu at 1.80 Å and 2 La at 2.27 Å, where Se had 4 Cu at 2.51 Å and 4 La at 3.33 Å (of which 2 La are now 3.76 Å away and 3 Cu are now 3.55 to 3.97 Å away), and lies 1.4 Å off the site, and one Cu atom has moved 2.2 Å towards the defect's site. At a charge of −4, it has 1 Cu at 1.80 Å and 2 La at 2.23 Å, where Se had 4 Cu at 2.51 Å and 4 La at 3.33 Å (of which 2 La are now 4.35 Å away and 3 Cu are now 3.57 to 4.01 Å away), and lies 1.7 Å off the site, and one Cu atom has moved 2.5 Å towards the defect's site.", "Formation energy, not settled: 1.33 eV with the Fermi level in mid-gap (1.33 eV at the valence-band top and −1.80 eV at the conduction-band bottom), under the conditions of growth that favour the defect most, with chemical potentials, counted from the elements at 0 K, of −1.65 eV for O and −0.48 eV for Se, in equilibrium with elemental Cu, solid Cu₃Se₂ from the Materials Project and solid La₄CuO₇ from Alexandria. Under the conditions that favour it least, it costs 1.55 eV more. Where the energy is below zero, the defect would form until it had moved the Fermi level.", "At a charge of −1 the defect can capture an electron from the conduction-band bottom, which frees 1.40 eV. Its luminescence isn't settled, since its levels aren't, so these numbers are only for information. The atoms then move, by 4.1 amu^½ Å in mass-weighted distance, and give 0.45 eV to phonons, so the emission peaks at 0.95 eV. Of that relaxation, 0.12 eV is the correction for the cell's size, mostly for the ions' polarisation beyond it. The motion and its forces are only those within the cell. By the forces that set off that motion, the phonons' mean energy is 33 meV, and so the Huang–Rhys factor is 14. That makes the band 0.29 eV wide at half its height in the cold, and 0.38 eV at 300 K. The two states' parabolas cross 0.50 eV up, which is the classical barrier to capture without light. Any error in HSE06's gap passes into these energies. This capture is at the level (−1/−2), 1.31 eV above the valence-band top and 1.40 eV below the conduction-band bottom. That isn't among the levels above, since the state at a charge of −1 misses being stable by 0.07 eV where it comes nearest. In that state, with one unpaired electron and 46% of the atoms' spin on one Cu and one O, it has 1 Cu at 1.79 Å and 2 La at 2.37 Å, where Se had 4 Cu at 2.51 Å and 4 La at 3.33 Å (of which 2 La are now 3.62 Å away and 3 Cu are now 3.50 to 3.84 Å away), and lies 1.2 Å off the site, and one Cu atom has moved 2.1 Å towards the defect's site.", "At a charge of −1 and −4 at least one starting structure didn't settle, or rearranged the whole cell, and is left out. Much of the conduction-band bottom lies on La, whose 4f levels r²SCAN misplaces, so the defect's levels are less sure than usual. That near the conduction-band bottom, and at so high a charge, (−2/−4) may not lie in the gap at all, given the error of the correction for the cell's size."]}, "run_times": {"this_property": ["Our DFT code, r²SCAN single point (8 atoms, 64 k-points): 8 s on 4 vCPUs (AMD EPYC).", "Our DFT code, HSE06 single point with band energies (8 atoms, 64 k-points, bands at 2 k-points): 39 s on 16 vCPUs (AMD EPYC).", "Our DFT code, r²SCAN single point with band energies (8 atoms, 128 k-points, bands at 4 k-points): 8 s on 4 vCPUs (AMD EPYC).", "Our DFT code, r²SCAN DFPT Γ-point phonons, permittivity and Born charges with their ground state (8 atoms, 100 k-points, further k-points of its own for the field's response): 32 s on 16 vCPUs (AMD EPYC).", "pydefect, finite-size charge corrections, 29 runs: 2 to 4 s each on 4 vCPUs, summing to 67 s.", "Its runs, timed or not, include those on the perfect crystal, and any on an element, but not those behind its hull of competing phases."]}}